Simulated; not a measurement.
{"formula": "C28H22Cl4O4", "space_group": "P-1", "property": "electric field gradients and quadrupole couplings", "method": {"name": "r²SCAN+rVV10", "program": "dft", "known_error": "In our tests on 74 crystals, 83 quadrupole couplings of various elements lay typically 10% from the measured ones, and within 25% four times in five, though small ones can be far off."}, "notes": ["The gradients are for atoms at rest. Vzz is the tensor's principal value of largest size. A coupling is the size of eQVzz/h, for the isotope's tabulated quadrupole moment Q (Stone, IAEA, INDC(NDS)-0833, 2021). A site's number counts its element's sites in the structure's order.", "Our tests had no ²H. Where water or a CH₃, NH₃ or NH₄ group turns, a measured coupling is an average, and can be far smaller."], "caution": "The crystal's structure or ground state is in some doubt; see the notes after the results.", "values": {"sites": {"C1": {"Vzz_1e21_V_per_m2": 0.97, "asymmetry": 0.26}, "C2": {"Vzz_1e21_V_per_m2": 2.78, "asymmetry": 0.33}, "C3": {"Vzz_1e21_V_per_m2": 3.22, "asymmetry": 0.02}, "C4": {"Vzz_1e21_V_per_m2": 3.03, "asymmetry": 0.37}, "C5": {"Vzz_1e21_V_per_m2": 2.74, "asymmetry": 0.34}, "C6": {"Vzz_1e21_V_per_m2": 4.02, "asymmetry": 0.45}, "C7": {"Vzz_1e21_V_per_m2": 2.94, "asymmetry": 0.42}, "C8": {"Vzz_1e21_V_per_m2": 3.32, "asymmetry": 0.8}, "C9": {"Vzz_1e21_V_per_m2": -2.53, "asymmetry": 0.16}, "C10": {"Vzz_1e21_V_per_m2": 2.22, "asymmetry": 0.14}, "C11": {"Vzz_1e21_V_per_m2": 0.74, "asymmetry": 0.19}, "C12": {"Vzz_1e21_V_per_m2": 3.12, "asymmetry": 0.76}, "C13": {"Vzz_1e21_V_per_m2": 2.06, "asymmetry": 0.36}, "C14": {"Vzz_1e21_V_per_m2": 2.22, "asymmetry": 0.19}, "H1": {"Vzz_1e21_V_per_m2": 2.74, "asymmetry": 0.04, "isotope": "2H", "quadrupole_coupling_size_MHz": 0.189, "highest_NQR_line_MHz": 0.144}, "H2": {"Vzz_1e21_V_per_m2": 2.82, "asymmetry": 0.04, "isotope": "2H", "quadrupole_coupling_size_MHz": 0.195, "highest_NQR_line_MHz": 0.148}, "H3": {"Vzz_1e21_V_per_m2": 2.89, "asymmetry": 0.08, "isotope": "2H", "quadrupole_coupling_size_MHz": 0.2, "highest_NQR_line_MHz": 0.154}, "H4": {"Vzz_1e21_V_per_m2": 2.78, "asymmetry": 0.03, "isotope": "2H", "quadrupole_coupling_size_MHz": 0.192, "highest_NQR_line_MHz": 0.146}, "H5": {"Vzz_1e21_V_per_m2": 2.88, "asymmetry": 0.09, "isotope": "2H", "quadrupole_coupling_size_MHz": 0.199, "highest_NQR_line_MHz": 0.154}, "H6": {"Vzz_1e21_V_per_m2": 2.67, "asymmetry": 0.09, "isotope": "2H", "quadrupole_coupling_size_MHz": 0.184, "highest_NQR_line_MHz": 0.142}, "H7": {"Vzz_1e21_V_per_m2": 2.77, "asymmetry": 0.04, "isotope": "2H", "quadrupole_coupling_size_MHz": 0.191, "highest_NQR_line_MHz": 0.145}, "H8": {"Vzz_1e21_V_per_m2": 2.93, "asymmetry": 0.08, "isotope": "2H", "quadrupole_coupling_size_MHz": 0.203, "highest_NQR_line_MHz": 0.156}, "H9": {"Vzz_1e21_V_per_m2": 2.85, "asymmetry": 0.03, "isotope": "2H", "quadrupole_coupling_size_MHz": 0.197, "highest_NQR_line_MHz": 0.149}, "H10": {"Vzz_1e21_V_per_m2": 2.93, "asymmetry": 0.09, "isotope": "2H", "quadrupole_coupling_size_MHz": 0.202, "highest_NQR_line_MHz": 0.156}, "H11": {"Vzz_1e21_V_per_m2": 2.77, "asymmetry": 0.03, "isotope": "2H", "quadrupole_coupling_size_MHz": 0.192, "highest_NQR_line_MHz": 0.145}, "O1": {"Vzz_1e21_V_per_m2": 14.8, "asymmetry": 0.26, "isotope": "17O", "quadrupole_coupling_size_MHz": 9.17, "highest_NQR_line_MHz": 2.72}, "O2": {"Vzz_1e21_V_per_m2": -16.6, "asymmetry": 0.07, "isotope": "17O", "quadrupole_coupling_size_MHz": 10.3, "highest_NQR_line_MHz": 3.08}, "Cl1": {"Vzz_1e21_V_per_m2": 35.6, "asymmetry": 0.16, "Vzz_axis": "towards a neighbouring C", "isotope": "35Cl", "quadrupole_coupling_size_MHz": 70.4, "highest_NQR_line_MHz": 35.3}, "Cl2": {"Vzz_1e21_V_per_m2": 36.2, "asymmetry": 0.11, "Vzz_axis": "towards a neighbouring C", "isotope": "35Cl", "quadrupole_coupling_size_MHz": 71.5, "highest_NQR_line_MHz": 35.8}}}, "structure": {"cell": {"a": 7.565, "b": 8.628, "c": 10.164, "alpha": 97.81, "beta": 103.65, "gamma": 114.59}, "sites": [["C", "2i", 0.0042, 0.2584, 0.4044], ["C", "2i", 0.0145, 0.1291, 0.1726], ["C", "2i", 0.0366, 0.0146, 0.9427], ["C", "2i", 0.0561, 0.8927, 0.7163], ["C", "2i", 0.1616, 0.1892, 0.9344], ["C", "2i", 0.1906, 0.0706, 0.7129], ["C", "2i", 0.2349, 0.2191, 0.8256], ["C", "2i", 0.2647, 0.7916, 0.1793], ["C", "2i", 0.3073, 0.9329, 0.2899], ["C", "2i", 0.3373, 0.8157, 0.0677], ["C", "2i", 0.3558, 0.3997, 0.8118], ["C", "2i", 0.437, 0.1025, 0.2824], ["C", "2i", 0.4624, 0.9861, 0.0598], ["C", "2i", 0.4872, 0.8718, 0.8283], ["H", "2i", 0.0901, 0.2431, 0.5001], ["H", "2i", 0.1007, 0.3837, 0.3872], ["H", "2i", 0.1168, 0.2622, 0.1739], ["H", "2i", 0.1297, 0.7372, 0.5761], ["H", "2i", 0.1964, 0.3027, 0.0156], ["H", "2i", 0.2575, 0.9941, 0.4702], ["H", "2i", 0.2696, 0.4214, 0.7198], ["H", "2i", 0.294, 0.6993, 0.9868], ["H", "2i", 0.3898, 0.5002, 0.9046], ["H", "2i", 0.3876, 0.7374, 0.8254], ["H", "2i", 0.4992, 0.4161, 0.7945], ["O", "2i", 0.2221, 0.8955, 0.388], ["O", "2i", 0.2663, 0.1008, 0.6166], ["Cl", "2i", 0.1155, 0.5798, 0.1882], ["Cl", "2i", 0.4988, 0.7172, 0.5837]], "relaxed_in": "r²SCAN+rVV10", "starting_structure": "a measured one from the Crystallography Open Database"}, "ground_state": {"method": "r²SCAN+rVV10", "program": "dft", "energy_above_hull_meV_per_atom": 214, "magnetic_order": "none"}, "notes_on_the_results": {"notes": ["By Löwdin's projections, Cl1's p orbital along the axis of Vzz holds 1.27 electrons, and the two across it 1.93 each on average; Cl2's p orbital along the axis of Vzz holds 1.26 electrons, and the two across it 1.93 each on average. These counts move charge from anions to cations, so they compare only between sites with like neighbours, and to about 0.03 electron. In our tests such counts followed large changes of a gradient, but not always those of about 10%.", "The remaining notes are on the crystal's structure and ground state.", "In our tests on crystals of molecules, so narrow a gap in r²SCAN+rVV10 was typically 25 to 40% narrower than HSE06's, which may itself be too narrow."]}, "run_times": {"this_property": ["r²SCAN+rVV10 single point with electric field gradients (58 atoms, 75 k-points): 15 s on 16 vCPUs (AMD EPYC).", "r²SCAN+rVV10 single point (58 atoms, 75 k-points): 41 s on 16 vCPUs (AMD EPYC).", "Together these used 15 vCPU-minutes."]}}